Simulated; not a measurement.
{"formula": "YAu2Cd", "space_group": "Fm-3m", "property": "Bader charges", "method": {"name": "r²SCAN, with Bader's analysis of the density", "program": "our DFT code", "known_error": "In our tests on over 100 crystals, our DFT code's and VASP's mean charges of an element differed by 0.01 e in the median, and by about 0.3 e at most, in perchlorates, where our DFT code's match a calculation with all the electrons."}, "notes": ["A Bader charge is not an oxidation state: in a salt it's usually smaller, and in an alloy it also counts how the atoms share the space.", "Our own script averages the atoms' charges, and gives any maximum of the density on a bond between two like atoms of a non-metal or metalloid to those atoms.", "Electrons between the atoms, as in an electride, count as an atom's unless the density has a maximum there.", "The values leave out spin–orbit coupling."], "structure": {"cell": {"a": 6.927}, "sites": [["Y", "4a", 0, 0, 0], ["Au", "8c", 0.25, 0.25, 0.25], ["Cd", "4b", 0.5, 0.5, 0.5]], "relaxed_in": "r²SCAN", "starting_structure": "a calculated one from the Materials Project"}, "values": {"mean_charges_e": {"Y": 1.81, "Au": -1.05, "Cd": 0.29}, "mean_basin_volumes_Å3": {"Y": 14.5, "Au": 25.1, "Cd": 18.4}}, "ground_state": {"method": "r²SCAN", "program": "our DFT code", "energy_above_hull_meV_per_atom": 0, "magnetic_order": "none"}, "run_times": {"this_property": ["Our DFT code, r²SCAN single point with Bader charges (4 atoms, 14×14×14 k-mesh): 15 s on 4 vCPUs (Intel Xeon)."]}}